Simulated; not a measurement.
{"formula": "AgNpSbS4", "space_group": "Imma", "property": "a calculation that gave no result", "of": {"calculation": "an absorption spectrum", "settings": {"gap": "HSE06", "wavelength": 589, "thickness": 500}}, "method": {"name": "an absorption spectrum, for the crystal as relaxed in r²SCAN+rVV10", "program": "dft"}, "notes": ["The remaining notes are on the crystal's structure and ground state.", "A partly filled 5f shell has several states in r²SCAN, and a calculation can end in one that is up to 0.1 eV per atom above the lowest, with another gap and another ranking of the magnetic orders.", "The ground state's moments on neptunium are the spins alone, without the orbital moments that spin–orbit coupling brings. The real moments on neptunium, and their order, may be quite different, or they may vanish.", "The ground state's band edges weren't searched for again with spin–orbit coupling, so its gap with that may be too wide. The ground state's two gaps alone don't show whether spin–orbit coupling has inverted the bands.", "r²SCAN+rVV10 can choose the wrong magnetic order, or give one to a crystal that really has none."], "caution": "The crystal's structure or ground state is in some doubt; see the notes after the results.", "structure": {"cell": {"a": 7.749, "b": 8.039, "c": 11.253}, "sites": [["Ag", "4e", 0, 0.25, 0.6293], ["Np", "4a", 0, 0, 0], ["Sb", "4c", 0.25, 0.25, 0.25], ["S", "8h", 0, 0.0084, 0.238], ["S", "8i", 0.2344, 0.25, 0.007]], "relaxed_in": "r²SCAN+rVV10", "starting_structure": "a calculated one from the Alexandria database"}, "ground_state": {"method": "r²SCAN+rVV10", "program": "dft", "energy_above_hull_meV_per_atom": 44, "magnetic_order": "antiferromagnetic"}, "notes_on_the_results": {"notes": ["The electrons settled in another state when the spectrum was calculated.", "The remaining notes are on the crystal's structure and ground state.", "In r²SCAN+rVV10, a gap as narrow as this crystal's is often half the real one, or less."]}, "run_times": {"this_calculation": ["r²SCAN+rVV10 single point with independent-particle optics (28 atoms, 72 k-points, 1 k-point for the optics, 83 empty bands, spin-polarised): 72 s on 16 vCPUs (AMD EPYC)."]}}